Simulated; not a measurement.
{"formula": "Cu2P2O7", "space_group": "C2/m", "property": "lattice thermal conductivity", "of": {"temperature_K": 300}, "method": {"name": "harmonic phonons by finite displacements in r²SCAN", "program": "Our DFT code for the forces and phonopy 4.13 for the interpolation, with our own scripts for the force constants and sums", "known_error": "In our tests of r²SCAN, 11 of 136 crystals with a measured structure had an imaginary mode, and in 7 crystals whose lowest mode was at 20i to 73i cm⁻¹, VASP's lay within 9 cm⁻¹ of it."}, "notes": ["Wavevectors q are in the reciprocal axes of the conventional cell.", "The remaining notes are on the crystal's structure and ground state.", "r²SCAN can choose the wrong magnetic order, or give one to a crystal that really has none."], "caution": "Some of these results are doubtful; see the notes after them.", "values": {"conductivity_W_per_m_K": null}, "structure": {"cell": {"a": 6.947, "b": 8.122, "c": 4.576, "beta": 110.08}, "sites": [["Cu", "4g", 0, 0.3118, 0], ["P", "4i", 0.199, 0, 0.4085], ["O", "2c", 0, 0, 0.5], ["O", "4i", 0.3786, 0, 0.7224], ["O", "8j", 0.2018, 0.1551, 0.2275]], "relaxed_in": "r²SCAN", "starting_structure": "a calculated one from the Materials Project"}, "ground_state": {"method": "r²SCAN", "program": "our DFT code", "energy_above_hull_meV_per_atom": 0, "magnetic_order": "antiferromagnetic"}, "notes_on_the_results": {"notes": ["No conductivity was calculated, since the Boltzmann equation needs every phonon to be real.", "There are imaginary modes at 3 of the 6 wavevectors that were calculated. The lowest calculated mode is 56i cm⁻¹ at q = (0, 0, 1/2). It has 55% of its kinetic energy on O and 42% on Cu. O moves furthest. So the crystal would distort at 0 K, unless zero-point motion prevents it. Heat can make such a structure stable, which harmonic phonons can't show.", "The remaining notes are on the crystal's structure and ground state.", "The crystal's relaxation began in space group C2 with 11 atoms in the primitive cell, and ended within 0.03 Å of the higher symmetry of space group C2/m.", "Without a U, the gap in r²SCAN of a compound with moments on an open d shell can be several times too narrow."]}, "run_times": {"this_property": ["Our DFT code, r²SCAN single point, 90 runs (spin-polarised): from 10 s (22 atoms, 96 k-points) to 64 s (44 atoms, 48 k-points) on 16 vCPUs, summing to 45 min.", "Our DFT code, PBEsol+U single point, 4 runs (22 atoms, spin-polarised): from 11 s (24 k-points, light settings) to 39 s (40 k-points) on 4 vCPUs (Intel Xeon), summing to 1.7 min.", "Our DFT code, PBEsol+U search for the lowest filling of the orbitals, 2 runs (22 atoms, 12 k-points, spin-polarised, light settings): 23 to 25 s each on 4 vCPUs (Intel Xeon).", "Our DFT code, PBEsol+U relaxation, 2 runs (22 atoms, spin-polarised): 21 s (40 k-points, 8 steps) and 31 s (162 k-points, 2 steps) on 16 vCPUs (Intel Xeon).", "Our DFT code, PBEsol+U single point with band energies, 3 runs (22 atoms, 162 k-points, spin-polarised): from 13 s (bands at 10 k-points) to 61 s (bands at 110 k-points) on 16 vCPUs, summing to 1.7 min.", "Our DFT code, PBEsol+U DFPT permittivity and Born charges with their ground state (22 atoms, 60 k-points, further k-points of its own for the field's response, spin-polarised): 24 s on 16 vCPUs (AMD EPYC).", "phonopy, phonon spectrum and thermal properties from given force constants (11 atoms): 4 s on 4 vCPUs (AMD EPYC).", "phonopy, phonon density of states from given force constants (11 atoms): 2 s on 4 vCPUs (AMD EPYC).", "Together these used 13 vCPU-hours."]}}